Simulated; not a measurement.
{"formula": "Cd3ZnS4", "space_group": "P-43m", "property": "point defect", "of": {"defect": "Al on Zn's site"}, "method": {"name": "HSE06 supercell at one k-point, with the atoms held where r²SCAN left them after a search in PBEsol, and corrected for its size", "program": "VASP 6.6.1, with our DFT code for the band gap and the permittivities, and pydefect 0.10.1 for the correction", "known_error": "Twenty donors' levels were 0.13 eV from measured ones on average, but the eight deeper than 0.1 eV were 0.3 off and the worst 1.2."}, "notes": ["Charges from +1 to −1 were calculated, in a supercell of 48 atoms whose images lie 10.0 Å apart. There, at one mean-value k-point, away from Γ, VASP relaxed ten defect structures with PBEsol, and then, with r²SCAN, the best at each charge that the defect held. A relaxation stops, often at its first step in the second functional, once it is predicted to gain under 4 meV more in the first or 8 meV in the second, and that gain is counted. One that runs out of steps may have up to 50 meV left. The size correction (after Kumagai and Oba) uses a static permittivity of 9.1.", "Only the nearest neighbours are listed, so longer bonds may be left out.", "A shallow level's depth isn't the hybrid's own, since the model takes its mass and permittivity from the study in r²SCAN.", "The remaining notes are on the crystal's structure and ground state.", "The gap in r²SCAN is typically 20 to 30% too narrow, by our tests."], "structure": {"cell": {"a": 5.753}, "sites": [["Cd", "3c", 0, 0.5, 0.5], ["Zn", "1a", 0, 0, 0], ["S", "4e", 0.2365, 0.2365, 0.2365]], "relaxed_in": "r²SCAN", "starting_structure": "a calculated one from the Materials Project"}, "values": {"host_band_gap_eV": 2.33, "stable_charges": [1, 0], "transition_levels": [{"charges": "+1/0", "above_valence_band_eV": 2.3, "below_conduction_band_eV": 0.03, "kind": "shallow donor"}]}, "ground_state": {"method": "r²SCAN", "program": "our DFT code", "energy_above_hull_meV_per_atom": 13, "magnetic_order": "none"}, "notes_on_the_results": {"notes": ["VASP then ran HSE06 on two of the defect's structures and on the perfect cell, with the atoms held. Those are the states that were stable in r²SCAN or might become so, and the hybrid hasn't tested any other charge. The valence-band top is the perfect cell's highest level, moved by r²SCAN's step from its k-point to the true top, and the gap of 2.3 eV is HSE06's by our DFT code.", "As the Fermi level rises through the gap, the defect's charge goes from +1 to 0. (+1/0) is shallow: no deeper state of its electron was found, and a hydrogen-like model with a calculated band mass of 0.17 free-electron masses binds it by roughly 0.029 eV. No negative state was found to be stable in the gap.", "Counting from the valence-band top, the study from r²SCAN's energies, in the same gap, has (+1/0) shallow, about 0.029 eV from the conduction-band bottom by a hydrogen-like model.", "At a charge of +1, it has 4 S at 2.30 Å, where Zn had 4 S at 2.36 Å.", "At a charge of −1 the extra electrons spread widely from each of the search's usual starting structures that settled in PBEsol, whose conduction band lies too low. So three distorted starting structures were relaxed again at a k-point where that band lies 0.36 eV higher. The lowest structure that kept those electrons localised was relaxed in r²SCAN at the usual k-point, and kept them there too."]}, "run_times": {"this_property": ["Our DFT code, r²SCAN single point (8 atoms, 54 k-points): 11 s on 4 vCPUs (Intel Xeon).", "Our DFT code, HSE06 single point (8 atoms, 54 k-points): 15 s on 16 vCPUs (AMD EPYC).", "Our DFT code, r²SCAN single point with band energies (8 atoms, 5×5×5 k-mesh, bands at 4 k-points): 6 s on 4 vCPUs (AMD EPYC).", "Our DFT code, r²SCAN DFPT Γ-point phonons, permittivity and Born charges with their ground state (8 atoms, 5×5×5 k-mesh, further k-points of its own for the field's response): 21 s on 16 vCPUs (AMD EPYC).", "pydefect, finite-size charge corrections, 11 runs: 2 s each on 4 vCPUs, summing to 22 s.", "Its runs, timed or not, include those on the perfect crystal, and the semilocal search for the defect's structures."]}}